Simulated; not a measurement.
{"formula": "C5H4CuN3O", "space_group": "Pnma", "property": "band gap under pressure", "method": {"name": "r²SCAN+rVV10, from cells of slightly less and more volume with the shape and atoms relaxed, at 0 K", "program": "dft", "known_error": "In our tests of r²SCAN on nine mostly stiff crystals without moments, the gap's dE/d ln V was on average 1.0 eV from the measured one and its dE/dP 7 meV per GPa, though a soft crystal's error per GPa can be many times that."}, "notes": ["The remaining notes are on the crystal's structure and ground state.", "r²SCAN+rVV10 puts Cu's and Ag's filled d levels too high, so such a compound's gap is typically 0.6 to 1.1 eV too narrow, and can close."], "caution": "Some of these results are doubtful; see the notes after them.", "structure": {"cell": {"a": 5.72, "b": 11.679, "c": 8.733}, "sites": [["Cu", "4c", 0.1832, 0.25, 0.147], ["C", "4c", 0.1208, 0.25, 0.4921], ["C", "8d", 0.0436, 0.5271, 0.8546], ["C", "8d", 0.1197, 0.0753, 0.9155], ["O", "4c", 0.1979, 0.25, 0.6192], ["N", "4c", 0.0411, 0.25, 0.3647], ["N", "8d", 0.077, 0.1039, 0.0623], ["H", "8d", 0.0771, 0.5498, 0.7364], ["H", "8d", 0.213, 0.1366, 0.8451]], "relaxed_in": "r²SCAN+rVV10", "starting_structure": "a measured one from the Crystallography Open Database"}, "values": {"gap_slope_with_pressure_meV_per_GPa": null, "gap_slope_with_log_volume_eV": null, "least_direct_gap_slope_with_log_volume_eV": -0.58, "hydrostatic_bulk_modulus_GPa": 20.3}, "ground_state": {"method": "r²SCAN+rVV10", "program": "dft", "energy_above_hull_meV_per_atom": 247, "band_gap_eV": 1.09, "magnetic_order": "none"}, "notes_on_the_results": {"notes": ["With 2% less and more volume (steps of 0.02 in ln V), and the shape and atoms relaxed, the pressure changes by +0.43 and −0.38 GPa, which is a bulk modulus of 20.3 GPa. Each 1% of volume changes a by 0.52%, b by 0.31% and c by 0.17%.", "The r²SCAN+rVV10 gap changes by −5 meV when squeezed and by −8 meV when stretched. Those make no single slope, as the top of the valence bands moves to another k-point when stretched. The squeezed side alone gives a dE/d ln V of 0.25 eV and the stretched side −0.39, and neither counts as a result.", "The least direct gap changes by +8 meV when squeezed and by −15 meV when stretched, so its dE/d ln V is −0.58 eV and its dE/dP is 28.5 meV per GPa. The two sides differ, so that slope is rough.", "A slope of under 1 eV in the volume is within the method's error, so even its sign is unsure.", "The remaining notes are on the crystal's structure and ground state.", "Its volume ends 6% smaller than in the measured structure from which it began."]}, "run_times": {"this_property": ["r²SCAN+rVV10 relaxation in a fixed cell, 8 runs (56 atoms, 80 k-points): from 28 s (2 steps) to 73 s (7 steps) on 16 vCPUs (AMD EPYC), summing to 6.6 min.", "r²SCAN+rVV10 single point with band energies, 3 runs (56 atoms, 16 k-points): from 14 s (bands at 28 k-points) to 16 s (bands at 29 k-points) on 16 vCPUs (AMD EPYC), summing to 45 s.", "Together these used 2.0 vCPU-hours."]}}